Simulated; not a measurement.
{"formula": "Sc2RuCu", "space_group": "P4/mmm", "property": "plasma frequency and Fermi velocity", "method": {"name": "r²SCAN", "program": "The DFT code and BoltzTraP2 26.3.1", "known_error": "In our tests on 28 metals, its plasma frequencies missed the measured ones by 13% in the median and were mostly too high, most of all in the magnets Fe and FeSn, at 1.7 and 2.6 times the measured."}, "notes": ["BoltzTraP2 interpolated the bands from 1738 irreducible k-points. The sums over the Fermi surface are at 300 K, without spin–orbit coupling. The plasma frequency is Drude's, unscreened. All electrons are taken to have one mean free path λ, which isn't calculated. Correlations that make electrons heavier are left out."], "caution": "The crystal's structure or ground state is in some doubt; see the notes after the results.", "structure": {"cell": {"a": 3.227, "c": 6.42}, "sites": [["Sc", "2g", 0, 0, 0.2395], ["Ru", "1c", 0.5, 0.5, 0], ["Cu", "1d", 0.5, 0.5, 0.5]], "relaxed_in": "r²SCAN", "starting_structure": "a calculated one from the Open Quantum Materials Database"}, "values": {"plasma_frequency_eV": 5.2, "rms_fermi_velocity_1e5_m_per_s": 5.26, "resistivity_times_mean_free_path_1e-16_ohm_m2": 10.2, "lowest_plasma_frequency_eV": 4.65, "highest_plasma_frequency_eV": 6.17, "resistivity_times_mean_free_path_along_best_axis_1e-16_ohm_m2": 8.25, "resistivity_times_mean_free_path_along_worst_axis_1e-16_ohm_m2": 11.5}, "ground_state": {"method": "r²SCAN", "program": "dft", "energy_above_hull_meV_per_atom": 0, "magnetic_order": "none"}, "notes_on_the_results": {"notes": ["The plasma frequency is 4.65 eV in the ab plane and 6.17 along c, with a root mean square of 5.20. On their own k-mesh, these sums have 0.63 states per eV and atom at the Fermi level.", "The resistivity times λ is 11.5 × 10⁻¹⁶ Ω m² in the ab plane and 8.25 along c, with a harmonic mean of 10.2.", "The remaining notes are on the crystal's structure and ground state.", "Learned potentials relaxed some other structures of this formula and put them higher, and DFT didn't calculate them, so one may still be lower."]}, "run_times": {"this_property": ["r²SCAN single point with band energies, 6 runs (4 atoms, 648 k-points): from 10 s (bands at 108 k-points) to 15 s (bands at 320 k-points) on 4 vCPUs (AMD EPYC), summing to 74 s.", "r²SCAN single point with band energies (4 atoms, 648 k-points, bands at 1,738 k-points): 13 s on 16 vCPUs (AMD EPYC).", "BoltzTraP2, band interpolation and Boltzmann transport, 4 runs (4 atoms, 3 bands): from 5 s (108 irreducible k-points) to 21 s (1,738 irreducible k-points) on 4 vCPUs (AMD EPYC), summing to 41 s.", "Together these used 11 vCPU-minutes."]}}